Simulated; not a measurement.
{"formula": "BaSnSi3O9", "space_group": "P-6c2", "property": "surface energy and band edges", "of": {"face": "(1 0 -1 1)", "terminations": ["O, with O at 1.16 Å, SiO2 (out of Si2O3) at 1.34 Å, Sn at 1.99 Å, Si at 2.09 Å, O at 2.52 Å, 2 O (out of 3 O) at 2.70 Å and Ba at 2.83 Å beneath it as cut", "O (out of 3 O), with SiO (out of Si2O3) at 1.37 Å, O at 1.83 Å, Ba at 2.38 Å, 3 O at 2.51 Å and Si at 3.12 Å beneath it as cut"]}, "method": {"name": "r²SCAN on a slab", "program": "dft"}, "notes": ["The cut isn't flat, but goes round some atoms.", "The slab's two sides differ, so its energy and stress are their means, and any pair of numbers is in the order of the terminations.", "The slab is bare and stoichiometric. A learned potential (PET-OMat) chose its cut.", "The values leave out spin–orbit coupling.", "The remaining notes are on the crystal's structure and ground state.", "The gap in r²SCAN is typically 20 to 30% too narrow, by our tests."], "caution": "Some of these results are doubtful; see the notes after them.", "structure": {"cell": {"a": 6.753, "c": 9.888}, "sites": [["Ba", "2a", 0, 0, 0], ["Sn", "2c", "1/3", "2/3", 0], ["Si", "6k", 0.4479, 0.0503, 0.25], ["O", "6k", 0.4173, 0.2774, 0.25], ["O", "12l", 0.0873, 0.41, 0.1144]], "relaxed_in": "r²SCAN", "starting_structure": "a measured one from the Crystallography Open Database", "slab": {"atoms": 112, "thickness_A": 20.1, "surface_cell": {"a": 6.75, "b": 11.97, "gamma": 73.6}}}, "values": {"mean_surface_energy_J_per_m2": null, "ionisation_energy_eV": null, "electron_affinity_eV": null}, "ground_state": {"method": "r²SCAN", "program": "dft", "energy_above_hull_meV_per_atom": 0, "magnetic_order": "none"}, "notes_on_the_results": {"notes": ["As cut, the slab has an electric field inside, from a polar cut or from charge that passes between its sides, and it wasn't relaxed. Another termination of this face needn't have one. Such a field tilts a slab's levels, and makes its energy depend on its thickness. So its figures are unreliable, and none is given as a value.", "The cut breaks 6.4 Ba–O (2.77 Å) and 6.4 Sn–O (2.04 Å) bonds per nm², besides 6.4 Ba–O (3.50 Å) contacts, for the two new faces together."], "on_the_method": {"known_error": "None applies, since it gives no value."}}, "run_times": {"this_property": ["The learned potential PET-OMat, first guess at the structure, which DFT may not use (28 atoms): 10 s on 4 vCPUs (AMD EPYC).", "The learned potential PET-OMat, screening and relaxations of candidate slabs, 7 runs: from 2.2 min (at most 128 atoms, 1 face) to 8.0 min (at most 128 atoms, 9 faces) on 16 vCPUs, summing to 34 min.", "r²SCAN single point, 22 runs: from 17 s (56 atoms, 18 k-points) to 12 min (168 atoms, 25 k-points, cell with vacuum) on 16 vCPUs (AMD EPYC), summing to 72 min.", "r²SCAN single point, 5 runs (28 atoms): from 23 s (32 k-points) to 46 s (42 k-points) on 4 vCPUs, summing to 3.0 min.", "r²SCAN relaxation in a fixed cell, 4 runs (cell with vacuum): from 94 s (112 atoms, 4 k-points, 8 steps) to 4.0 min (168 atoms, 6 k-points, 8 steps) on 16 vCPUs (AMD EPYC), summing to 11 min.", "r²SCAN single point with band energies (168 atoms, 9 k-points, bands at 12 k-points, cell with vacuum): 5.2 min on 16 vCPUs (AMD EPYC).", "r²SCAN single point with band energies, 2 runs (28 atoms, bands at 1 k-point): 17 s (18 k-points) and 19 s (3×3×3 k-mesh) on 4 vCPUs (AMD EPYC).", "HSE06 single point with band energies (28 atoms, 18 k-points, bands at 1 k-point): 24 s on 16 vCPUs (Intel Xeon).", "HSE06 single point (112 atoms, 4 k-points, cell with vacuum): 88 min on 32 vCPUs (AMD EPYC).", "Together these used 80 vCPU-hours.", "These runs were for 9 cuts of its faces together."]}}